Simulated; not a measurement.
{"formula": "YScMn2Si2", "space_group": "P4mm", "property": "plasma frequency and Fermi velocity", "method": {"name": "r²SCAN", "program": "The DFT code and BoltzTraP2 26.3.1", "known_error": "In our tests on 28 metals, its plasma frequencies missed the measured ones by 13% in the median and were mostly too high, most of all in the magnets Fe and FeSn, at 1.7 and 2.6 times the measured."}, "notes": ["BoltzTraP2 interpolated the bands from 339 irreducible k-points. The sums over the Fermi surface are at 300 K, without spin–orbit coupling. The plasma frequency is Drude's, unscreened. All electrons are taken to have one mean free path λ, which isn't calculated. Correlations that make electrons heavier are left out.", "These are the figures of the magnetic order that is given, and can change much with that order.", "The remaining notes are on the crystal's structure and ground state.", "r²SCAN can give a metal moments that are too large, or that the real one lacks, and can choose the wrong order.", "r²SCAN's large moments on Mn made several metals' volumes over 5% too large in our tests."], "values": {"plasma_frequency_eV": 1.42, "rms_fermi_velocity_1e5_m_per_s": 1.63, "resistivity_times_mean_free_path_1e-16_ohm_m2": 41.9, "lowest_plasma_frequency_eV": 1.33, "highest_plasma_frequency_eV": 1.58, "resistivity_times_mean_free_path_along_best_axis_1e-16_ohm_m2": 35.3, "resistivity_times_mean_free_path_along_worst_axis_1e-16_ohm_m2": 46.1}, "structure": {"cell": {"a": 3.932, "c": 7.008}, "sites": [["Y", "1a", 0, 0, 0], ["Sc", "1b", 0.5, 0.5, 0.3105], ["Mn", "2c", 0.5, 0, 0.6439], ["Si", "1a", 0, 0, 0.4182], ["Si", "1b", 0.5, 0.5, 0.8716]], "relaxed_in": "r²SCAN", "starting_structure": "a calculated one from the Open Quantum Materials Database"}, "ground_state": {"method": "r²SCAN", "program": "dft", "energy_above_hull_meV_per_atom": 33, "magnetic_order": "antiferromagnetic"}, "notes_on_the_results": {"notes": ["The plasma frequency is 1.33 eV in the ab plane and 1.58 along c, with a root mean square of 1.42. On their own k-mesh, these sums have 0.53 states per eV and atom at the Fermi level.", "The resistivity times λ is 46.1 × 10⁻¹⁶ Ω m² in the ab plane and 35.3 along c, with a harmonic mean of 41.9."]}, "run_times": {"this_property": ["r²SCAN single point with band energies, 3 runs (6 atoms, 968 k-points, spin-polarised): from 19 s (bands at 339 k-points) to 23 s (bands at 320 k-points) on 16 vCPUs (AMD EPYC), summing to 64 s.", "BoltzTraP2, band interpolation and Boltzmann transport, 2 runs (6 atoms, 10 bands): 4 s (125 irreducible k-points) and 4 s (339 irreducible k-points) on 4 vCPUs (AMD EPYC).", "Together these used 18 vCPU-minutes."]}}